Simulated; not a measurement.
{"formula": "Y3TeBr7", "space_group": "Cm", "property": "orbital make-up of the electronic states", "method": {"name": "r²SCAN+rVV10, with Löwdin's projections of the states", "program": "our DFT code", "known_error": "In our tests on 61 crystals, our DFT code and VASP agreed within 0.05 eV on a centre and 1 point on a share nine times in ten, but another choice of orbitals often changes a share by 10 to 60% of itself, and typically moves a centre by 0.1 eV, or by 0.3 for an early metal's d and 0.7 for a metal's p."}, "notes": ["Our DFT code projects the states on free atoms' orbitals, made orthogonal by Löwdin's method, and our own script averages over energy, so counts and shares are approximate.", "A shell's centre is the mean energy of the middle 80% of its filled states, over all its element's atoms, and its marks are the means around their 10% and 90% points. Its count includes its share of the bonds, so a formally empty shell has one too.", "Energies are from the valence-band top, and states are counted down to −17 eV. A shell may have gaps between its marks, so its centre is a mean and needn't be a level. Weight in a distant band can pull a mark far out, and the centre too.", "The shares of the highest filled and the lowest empty state are means over any states that are degenerate with them. Those within 0.3 eV can differ, since a flatter band nearby can outweigh that state.", "The rest of the states lies in shells that aren't named, such as most elements' outer s, or in no orbital, as between the atoms. Most metals' empty p shells aren't projected on, so their neighbours' counts and shares take in part of that weight.", "The d shell of Y is wide enough to take in part of the neighbours' states, so its weight in the filled states can be too high.", "These states are calculated without spin–orbit coupling, which would split Br 4p and Te 5p.", "The remaining notes are on the crystal's structure and ground state.", "The gap of a halide in r²SCAN+rVV10 is typically 25 to 35% too narrow, by our tests.", "With spin–orbit coupling a gap in r²SCAN+rVV10 is usually too narrow, so it needn't be nearer the real one than the gap without."], "values": {"filled_shells": {"Y 4d": {"electrons_per_atom": 1.7, "centre_eV": null, "lower_mark_eV": null, "upper_mark_eV": -0.4}, "Te 5s": {"electrons_per_atom": 1.8, "centre_eV": -9.12, "lower_mark_eV": -9.2, "upper_mark_eV": -7.7}, "Te 5p": {"electrons_per_atom": 4.5, "centre_eV": -0.44, "lower_mark_eV": -2.0, "upper_mark_eV": -0.2}, "Br 4p": {"electrons_per_atom": 5.4, "centre_eV": -2.28, "lower_mark_eV": -3.4, "upper_mark_eV": -1.1}}, "shares_within_0.3_eV_of_the_valence_band_top_percent": {"Te 5p": 63, "Br 4p": 19, "Y 4d": 14, "Te 5s": 1, "the rest": 3}, "shares_within_0.3_eV_of_the_conduction_band_bottom_percent": {"Y 4d": 84, "Br 4p": 6, "Te 5p": 3, "the rest": 6}, "shares_of_the_highest_filled_state_percent": {"Te 5p": 62, "Br 4p": 24, "Y 4d": 10, "Te 5s": 2, "the rest": 2}, "shares_of_the_lowest_empty_state_percent": {"Y 4d": 89, "Br 4p": 6, "Te 5p": 1, "the rest": 5}}, "structure": {"cell": {"a": 12.854, "b": 8.277, "c": 9.551, "beta": 131.44}, "sites": [["Y", "2a", 0, 0, 0], ["Y", "4b", 0.2392, 0.2439, 0.489], ["Te", "2a", 0.3021, 0, 0.3258], ["Br", "2a", 0.1957, 0, 0.6502], ["Br", "2a", 0.7027, 0, 0.6682], ["Br", "2a", 0.7769, 0, 0.3357], ["Br", "4b", 0.0202, 0.2422, 0.815], ["Br", "4b", 0.4566, 0.2618, 0.1655]], "relaxed_in": "r²SCAN+rVV10", "starting_structure": "a calculated one from the Alexandria database"}, "ground_state": {"method": "r²SCAN+rVV10", "program": "our DFT code", "energy_above_hull_meV_per_atom": 31, "magnetic_order": "none"}, "notes_on_the_results": {"notes": ["Part of Y 4d lies far down, among the s bands, which pull its lower mark down to −11.8 eV, and can pull its centre too, which comes out at −3.04 eV, so neither is given as a value."]}, "run_times": {"this_property": ["Our DFT code, r²SCAN+rVV10 single point with density of states (11 atoms, 4×4×4 k-mesh, 9×9×9 k-mesh for the density of states): 1.8 min on 16 vCPUs (Intel Xeon)."]}}